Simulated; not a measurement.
{"formula": "Ir4CuAl5", "space_group": "P4/mmm", "property": "Bader charges", "method": {"name": "r²SCAN, with Bader's analysis of the density", "program": "our DFT code", "known_error": "In our tests on over 100 crystals, our DFT code's and VASP's mean charges of an element differed by 0.01 e in the median, and by about 0.3 e at most, in perchlorates, where our DFT code's match a calculation with all the electrons."}, "notes": ["Sites are numbered by element in the order of the structure's list, and are given only where an element's atoms differ by 0.05 e or more.", "A Bader charge is not an oxidation state: in a salt it's usually smaller, and in an alloy it also counts how the atoms share the space.", "Our own script averages the atoms' charges, and gives any maximum of the density on a bond between two like atoms of a non-metal or metalloid to those atoms.", "Electrons between the atoms, as in an electride, count as an atom's unless the density has a maximum there.", "The values leave out spin–orbit coupling."], "structure": {"cell": {"a": 2.975, "c": 15.039}, "sites": [["Ir", "2g", 0, 0, 0.1974], ["Ir", "2g", 0, 0, 0.3997], ["Cu", "1a", 0, 0, 0], ["Al", "1d", 0.5, 0.5, 0.5], ["Al", "2h", 0.5, 0.5, 0.097], ["Al", "2h", 0.5, 0.5, 0.2983]], "relaxed_in": "r²SCAN", "starting_structure": "a calculated one from the Alexandria database"}, "values": {"mean_charges_e": {"Ir": -2.39, "Cu": -1.27, "Al": 2.17}, "charges_of_unlike_sites_e": {"Ir1": -2.5, "Ir2": -2.29, "Al1": 2.29, "Al2": 2.0, "Al3": 2.28}, "mean_basin_volumes_Å3": {"Ir": 23.2, "Cu": 16.9, "Al": 4.7}}, "ground_state": {"method": "r²SCAN", "program": "our DFT code", "energy_above_hull_meV_per_atom": 29, "magnetic_order": "none"}, "run_times": {"this_property": ["Our DFT code, r²SCAN single point with Bader charges (10 atoms, 676 k-points): 26 s on 4 vCPUs (AMD EPYC)."]}}